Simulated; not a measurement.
{"formula": "Y2RhSi3", "space_group": "P6_3/mmc", "property": "relaxed structure and formation energy", "method": {"name": "r²SCAN", "program": "dft", "known_error": "On alloys and other crystals with few anions or none in our tests, it missed measured formation enthalpies by 0.05 eV per atom and volumes by 1.5% on average. Its competing phases and elements may have used one too. Put on one zero, their energies agreed within 0.13 meV per atom in nine of ten, but about one magnetic run in fifty ended in another state."}, "notes": ["A learned potential took the relaxation's first steps, and DFT finished it. No distortion of lower symmetry was looked for, except any that an order of spins or orbitals brings, so the crystal may be unstable against one.", "The hull is built from a list of measured and predicted phases of these elements, in the same method. Most of those were relaxed by a learned potential and then loosely by DFT, which in a few left the potential's cell as it was.", "In our tests the cohesive energies of 22 transition metals missed by 0.4 eV per atom on average, and a compound carries its elements' errors in proportion.", "The states at the Fermi level are averaged over about 0.1 eV.", "A label such as Y1 counts that element's sites, in the structure's order.", "The formation energy is relative to hcp Y (ferromagnetic in r²SCAN, unlike the real metal; the moments lower it by about 40 meV per atom), fcc Rh and diamond Si."], "structure": {"cell": {"a": 8.139, "c": 7.965}, "sites": [["Y", "2b", 0, 0, 0.25], ["Y", "6h", 0.4927, 0.9854, 0.25], ["Rh", "4f", "1/3", "2/3", 0.5282], ["Si", "12k", 0.1672, 0.3344, 0.5001]], "relaxed_in": "r²SCAN", "before_relaxation": {"source": "a calculated one from the Materials Project", "space_group": "P6_3/mmc", "cell": {"a": 8.18, "c": 7.943}, "sites": [["Y", "2b", 0, 0, 0.25], ["Y", "6h", 0.4914, 0.9828, 0.25], ["Rh", "4f", "1/3", "2/3", 0.5319], ["Si", "12k", 0.1669, 0.3338, 0.5005]]}}, "values": {"formation_energy_eV_per_atom": -1.002, "energy_above_hull_meV_per_atom": 0, "cohesive_energy_eV_per_atom": 5.62, "band_gap_eV": 0.0, "states_at_fermi_level_per_eV_per_atom": 0.27, "unenhanced_sommerfeld_coefficient_mJ_per_K2_per_mol_of_atoms": 0.63, "density_g_per_cm3": 5.31, "volume_Å3_per_atom": 19.04, "magnetic_order": "none", "dimensions_of_bonding": 3, "is_polar": false, "nearest_neighbours_Å": {"Rh–Si": 2.35, "Y–Rh": 3.02, "Y–Si": 3.04}, "neighbours": {"Y1": "12 Si at 3.09 Å", "Y2": "4 Rh (2 at 3.02 and 2 at 3.16 Å) and 8 Si (4 at 3.04 and 4 at 3.12 Å)", "Rh": "3 Si at 2.35 Å and 6 Y (3 at 3.02 and 3 at 3.16 Å)", "Si": "1 Rh at 2.35 Å, 2 Si at 2.36 Å and 6 Y (2 at 3.04, 2 at 3.09 and 2 at 3.12 Å)"}, "shortest_distances_of_other_pairs_Å": {"Rh–Rh": 3.53, "Y–Y": 3.89}, "lowest_mixture_of_other_formulas": [{"formula": "Y2Rh3Si5", "space_group": "C2/c", "share_of_atoms": 0.556, "formation_energy_eV_per_atom": -1.026, "structure_is_from": "the Materials Project"}, {"formula": "YSi", "space_group": "Cmcm", "share_of_atoms": 0.444, "formation_energy_eV_per_atom": -0.9, "structure_is_from": "the Materials Project"}], "energy_above_that_mixture_meV_per_atom": -32}, "notes_on_the_results": {"notes": ["Another structure of this formula, one built by analogy in space group P6/mmm, lies 5 meV per atom above the crystal, which counts as a tie, and has nearly the same volume.", "The relaxed crystal is itself among the listed phases, one from the Materials Project, and the Materials Project or the COD lists a sample in its space group.", "No lower state came from starting with parallel or opposed spins."]}, "run_times": {"relaxation_and_ground_state": ["The learned potential PET-MAD, first guess at the structure, which DFT may not use (24 atoms): 14 s on 4 vCPUs (AMD EPYC).", "r²SCAN single point, 2 runs (24 atoms): 12 s (5×5×5 k-mesh, light settings) and 27 s (3×3×3 k-mesh, spin-polarised) on 4 vCPUs (AMD EPYC).", "r²SCAN single point, 11 runs: from 7 s (24 atoms, 6×6×6 k-mesh, light settings) to 1.8 min (48 atoms, 108 k-points, spin-polarised, light settings) on 16 vCPUs (AMD EPYC), summing to 4.3 min.", "r²SCAN relaxation (24 atoms, 5×5×5 k-mesh, 7 steps): 17 s on 16 vCPUs (AMD EPYC).", "r²SCAN single point with band energies (24 atoms, 5×5×5 k-mesh, bands at 68 k-points): 19 s on 16 vCPUs (AMD EPYC).", "Together these used 83 vCPU-minutes."]}}